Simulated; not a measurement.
{"formula": "Ca5SiO4(PO4)2", "space_group": "P2_12_12_1", "property": "relaxed structure and formation energy", "method": {"name": "r²SCAN", "program": "dft", "known_error": "On oxides and halides in our tests, it missed measured formation enthalpies by 0.07 eV per atom and volumes by 1% on average. Its competing phases and elements may have used any of our builds. Put on one zero, their energies agreed within 0.13 meV per atom in nine of ten, but about one magnetic run in fifty ended in another state."}, "notes": ["A learned potential took the relaxation's first steps, and DFT finished it. No distortion of lower symmetry was looked for, except any that an order of spins or orbitals brings, so the crystal may be unstable against one.", "The hull is built from a list of measured and predicted phases of these elements, in the same method. Most of those were relaxed by a learned potential and then loosely by DFT, which in a few left the potential's cell as it was.", "A label such as Ca1 counts that element's sites, in the structure's order.", "Our list of phases has no other structure of this formula, so none was compared.", "The relaxed crystal is itself among the listed phases, one from the Materials Project.", "The gap in r²SCAN is typically 20 to 30% too narrow, by our tests."], "values": {"formation_energy_eV_per_atom": -3.218, "energy_above_hull_meV_per_atom": 0, "cohesive_energy_eV_per_atom": 6.02, "band_gap_eV": 5.53, "gap_is_direct": false, "least_direct_gap_eV": 5.57, "density_g_per_cm3": 3.07, "volume_Å3_per_atom": 13.05, "magnetic_order": "none", "dimensions_of_bonding": 3, "is_polar": false, "nearest_neighbours_Å": {"P–O": 1.54, "Si–O": 1.63, "Ca–O": 2.27}, "neighbours": {"Ca1 and Ca2": "7 O at 2.27 to 2.70 Å", "Ca3 and Ca4": "7 O at 2.28 to 2.67 Å [more O from 3.29 Å]", "Ca5": "9 O (7 at 2.36 to 2.64 and 2 at 2.96 to 3.30 Å) and 1 Si at 3.03 Å", "Si": "4 O (2 at 1.63 and 2 at 1.64 Å) [SiO₄ tetrahedron, angles 105 to 116°]", "P1 and P2": "4 O at 1.54 to 1.55 Å", "O1": "1 P at 1.54 Å and 3 Ca (1 at 2.41, 1 at 2.43 and 1 at 3.30 Å)", "O2, O5, O7 and O11": "1 Si at 1.63 to 1.64 Å and 3 Ca at 2.28 to 2.53 Å", "O3, O4, O6, O9 and O12": "1 P at 1.54 to 1.55 Å and 3 Ca at 2.27 to 2.67 Å", "O8": "1 P at 1.55 Å and 4 Ca (3 at 2.46 to 2.61 and 1 at 2.96 Å)", "O10": "1 P at 1.54 Å and 3 Ca (1 at 2.30, 1 at 2.50 and 1 at 2.70 Å)"}, "shortest_distances_of_other_pairs_Å": {"Ca–Si": 3.01, "Ca–P": 3.01, "Ca–Ca": 3.43}, "lowest_mixture_of_other_formulas": [{"formula": "Ca3(PO4)2", "space_group": "R3", "share_of_atoms": 0.65, "formation_energy_eV_per_atom": -3.138, "structure_is_from": "the Materials Project"}, {"formula": "Ca2SiO4", "space_group": "Pnma", "share_of_atoms": 0.35, "formation_energy_eV_per_atom": -3.327, "structure_is_from": "the Materials Project"}], "energy_above_that_mixture_meV_per_atom": -14}, "measured": ["Measured on Ca5SiP2O12 (Pnma): density 3.01 g/cm³.", "Measured on Ca5(PO4)2SiO4 (silicocarnotite, Pnma): density 3.084 g/cm³.", "Measured on Ca5(PO4)2(SiO4) (Pnma): optical gap 5.16 eV (powder, diffuse reflectance)."], "structure": {"cell": {"a": 6.734, "b": 10.074, "c": 15.39}, "sites": [["Ca", "4a", 0.0766, 0.1615, 0.3579], ["Ca", "4a", 0.0861, 0.1675, 0.6456], ["Ca", "4a", 0.1164, 0.5686, 0.3394], ["Ca", "4a", 0.1191, 0.5604, 0.6551], ["Ca", "4a", 0.2083, 0.1869, 0.9977], ["Si", "4a", 0.1008, 0.868, 0.3229], ["P", "4a", 0.1023, 0.8688, 0.678], ["P", "4a", 0.2197, 0.5784, 0.9966], ["O", "4a", 0.0083, 0.0807, 0.5034], ["O", "4a", 0.024, 0.7723, 0.4022], ["O", "4a", 0.0292, 0.7796, 0.6028], ["O", "4a", 0.0581, 0.4697, 0.7942], ["O", "4a", 0.0667, 0.476, 0.2057], ["O", "4a", 0.1567, 0.7764, 0.7542], ["O", "4a", 0.1583, 0.7695, 0.2423], ["O", "4a", 0.1902, 0.5634, 0.4986], ["O", "4a", 0.2089, 0.3517, 0.5803], ["O", "4a", 0.2088, 0.3549, 0.4121], ["O", "4a", 0.2157, 0.0447, 0.8636], ["O", "4a", 0.2243, 0.047, 0.1425]], "relaxed_in": "r²SCAN", "before_relaxation": {"source": "a calculated one from the Materials Project", "space_group": "P2_12_12_1", "cell": {"a": 6.794, "b": 10.197, "c": 15.56}, "sites": [["Ca", "4a", 0.0774, 0.1615, 0.3568], ["Ca", "4a", 0.086, 0.1665, 0.6432], ["Ca", "4a", 0.116, 0.5682, 0.3405], ["Ca", "4a", 0.1184, 0.5624, 0.6569], ["Ca", "4a", 0.2103, 0.1857, 0.9978], ["Si", "4a", 0.1016, 0.8685, 0.322], ["P", "4a", 0.1015, 0.8691, 0.6773], ["P", "4a", 0.2236, 0.5783, 0.999], ["O", "4a", 0.0043, 0.0799, 0.5008], ["O", "4a", 0.0245, 0.7729, 0.4014], ["O", "4a", 0.0266, 0.7797, 0.6031], ["O", "4a", 0.0577, 0.4707, 0.7952], ["O", "4a", 0.0661, 0.4766, 0.207], ["O", "4a", 0.1564, 0.7774, 0.7538], ["O", "4a", 0.1594, 0.7713, 0.2412], ["O", "4a", 0.1844, 0.5629, 0.5001], ["O", "4a", 0.2046, 0.3531, 0.5829], ["O", "4a", 0.2059, 0.3535, 0.4148], ["O", "4a", 0.2153, 0.044, 0.863], ["O", "4a", 0.2255, 0.0482, 0.1407]]}}, "notes_on_the_results": {"notes": ["Through its 7 to 9 O, each Ca shares faces with 0 to 4 Ca, edges with 4 to 5 Ca, 0 to 1 Si and 1 to 2 P, and corners with 0 to 4 Ca, 1 to 2 Si and 1 to 4 P. Through its 4 O, Si shares edges with 3 Ca, and corners with 6 Ca. Through its 4 O, P1 shares edges with 3 Ca, and corners with 6 Ca. Through its 4 O, P2 shares edges with 4 Ca, and corners with 5 Ca.", "The formation energy is relative to fcc Ca, diamond Si, black P (measured enthalpies usually start from red P or else from white P, which lies higher) and O₂ molecules.", "No moments survive from a start with parallel spins.", "The band gap is indirect, from the zone-boundary point k = (0, 0.5, 0) to Γ. The least direct gap lies at Γ. Here k is in the reciprocal axes of the conventional cell."]}, "run_times": {"relaxation_and_ground_state": ["The learned potential PET-MAD, first guess at the structure, which DFT may not use (80 atoms): 26 s on 4 vCPUs (AMD EPYC).", "r²SCAN single point (80 atoms, 12 k-points, spin-polarised): 2.1 min on 4 vCPUs (Intel Xeon 6975P-C).", "r²SCAN single point (80 atoms, 36 k-points): 68 s on 16 vCPUs (Intel Xeon).", "r²SCAN relaxation (80 atoms, 12 k-points, 5 steps): 34 s on 16 vCPUs (AMD EPYC).", "r²SCAN single point with band energies (80 atoms, 12 k-points, bands at 29 k-points): 97 s on 16 vCPUs (Intel Xeon).", "r²SCAN single point with band energies (80 atoms, 12 k-points, bands at 15 k-points): 2.0 min on 4 vCPUs (AMD EPYC 9R45).", "Together these used 71 vCPU-minutes."]}}